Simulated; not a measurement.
{"formula": "Co2Te3Se", "space_group": "C2/m", "property": "magnetic ground state among collinear orders", "method": {"name": "r²SCAN+rVV10", "program": "dft", "known_error": "On metals of V to Ni other than oxides and halides in our tests, it told rightly whether a magnet has a net moment or is an antiferromagnet in 82 of 96, made strong magnets' net moments 14% too large on average, and gave moments to 13 of 22 that have no magnetic order. Its competing phases and elements may have used any of our builds. Put on one zero, their energies agreed within 0.13 meV per atom in nine of ten, but about one magnetic run in fifty ended in another state."}, "notes": ["The values leave out spin–orbit coupling."], "values": {"magnetic_order": "none", "kind_of_order_is_decided_in_this_method": true, "net_moment_μB_per_formula_unit": 0.0}, "structure": {"cell": {"a": 12.623, "b": 3.677, "c": 12.698, "beta": 119.6}, "sites": [["Co", "4i", 0.2473, 0, 0.3687], ["Co", "4i", 0.2483, 0, 0.867], ["Te", "4i", 0.1298, 0, 0.4846], ["Te", "4i", 0.1326, 0, 0.984], ["Te", "4i", 0.3806, 0, 0.7709], ["Se", "4i", 0.3583, 0, 0.2635]], "relaxed_in": "r²SCAN+rVV10", "starting_structure": "a calculated one from the Alexandria database"}, "ground_state": {"method": "r²SCAN+rVV10", "program": "dft", "energy_above_hull_meV_per_atom": 40}, "notes_on_the_results": {"notes": ["No lower state came from starting with parallel or opposed spins."]}}